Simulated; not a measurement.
{"formula": "RbKZn2AsP", "space_group": "P3m1", "property": "Bader charges", "method": {"name": "r²SCAN+rVV10, with Bader's analysis of the density", "program": "our DFT code", "known_error": "In our tests on over 100 crystals, our DFT code's and VASP's mean charges of an element differed by 0.01 e in the median, and by about 0.3 e at most, in perchlorates, where our DFT code's match a calculation with all the electrons."}, "notes": ["Sites are numbered by element in the order of the structure's list, and are given only where an element's atoms differ by 0.05 e or more.", "A Bader charge is not an oxidation state: in a salt it's usually smaller, and in an alloy it also counts how the atoms share the space.", "Our own script averages the atoms' charges, and gives any maximum of the density on a bond between two like atoms of a non-metal or metalloid to those atoms."], "caution": "The crystal's structure or ground state is in some doubt; see the notes after the results.", "values": {"mean_charges_e": {"Rb": 0.75, "K": 0.76, "Zn": 0.4, "As": -1.11, "P": -1.21}, "charges_of_unlike_sites_e": {"Zn1": 0.45, "Zn2": 0.36}, "mean_basin_volumes_Å3": {"Rb": 27.9, "K": 21.3, "Zn": 19.0, "As": 34.1, "P": 32.9}}, "structure": {"cell": {"a": 4.135, "c": 10.421}, "sites": [["Rb", "1a", 0, 0, 0], ["K", "1a", 0, 0, 0.4942], ["Zn", "1b", "1/3", "2/3", 0.2565], ["Zn", "1c", "2/3", "1/3", 0.7376], ["As", "1b", "1/3", "2/3", 0.7385], ["P", "1c", "2/3", "1/3", 0.2559]], "relaxed_in": "r²SCAN+rVV10", "starting_structure": "a calculated one from the Open Quantum Materials Database"}, "ground_state": {"method": "r²SCAN+rVV10", "program": "our DFT code", "energy_above_hull_meV_per_atom": 9, "magnetic_order": "none"}, "notes_on_the_results": {"notes": ["The remaining notes are on the crystal's structure and ground state.", "At its size, the gap in r²SCAN+rVV10 is typically 20 to 40% too narrow, by our tests, and can be under half the real one."]}, "run_times": {"this_property": ["Our DFT code, r²SCAN+rVV10 single point with Bader charges (6 atoms, 243 k-points): 24 s on 4 vCPUs (Intel Xeon)."]}}